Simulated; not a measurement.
{"material": "WSi₂ on AlGaSb₂(001)", "family": "semiconductors under one contact", "design": {"semiconductor": "AlGaSb2", "face": "(001)", "contact": "WSi2"}, "name": "WSi₂ on AlGaSb₂(001)", "semiconductor": "AlGaSb2", "semiconductor_face": "(001)", "contact": "WSi2", "contact_structure": "MoSi₂ type", "contact_space_group": "I4/mmm", "spin": "none, so any magnetic order is left out", "terminating_element": null, "segregated_element": null, "method": "Periodic cells of alternating semiconductor and contact, each with two interfaces and its own orientation of the contact, which takes the strain. The learned potential PET-MAD chose each cell's endings and arrangement. Our DFT code then relaxed all but the semiconductor's middle in r²SCAN (PAW, 480 eV). A barrier joins r²SCAN's Fermi level to the bulk's HSE06 band edges through the electrostatic potential in that middle, with spin–orbit coupling in the valence edge. It and the interface energy are means of the cell's two interfaces. The interface energy is against the bulk semiconductor and the strained contact, whose strain energy is the learned potential's, at the chemical potentials given, which are in the middle of any range that is left free, and against the pure element for any added atoms. That with no reservoir has each cell at the potentials that favour it least, of those that the two crystals allow with the difference between the two mixed elements held as given. A relaxation has settled once its forces are under 0.12 eV/Å and the next step promises under 0.03 eV, or once they are under 0.35 eV/Å and two steps have gained under 0.03 eV.", "check_against_measurements": {"summary": "The calculated electron barriers were compared with 84 published values, for cleanly laid metals and a few silicides on 16 semiconductors, and their difference between two semiconductors under one contact was 0.42 eV off (root mean square), or 0.38 eV without two partly finished cases. Diamond, SiC, GaN and ZnO were then set aside, as their barriers had been 0.6 to 1.2 eV off in separate checks of changing the contact, and on the other eleven it was 0.30 eV off, against 0.58 eV for predicting none, with barriers that were 0.16 eV too low on average, and nearly 0.4 eV on ZnS, ZnTe and CdTe. The difference between two contacts on one III–V crystal was worse than predicting none, and so was that between two nitrides or other such compounds on Si or Ge. On Ge, counting a later comparison, six of the seven contacts that were calculated under 0.35 eV measure 0.49 to 0.60. The ordered alloys, InAs, GaSb, AlSb, AlP, BP, BAs, BeTe, CdSe, the polar faces of CdS, compound contacts on any of these but Si and Ge, hole barriers, interface energies and the effect of changing the face are unchecked.", "properties": {"electron barrier": {"bar": "missed, with an error in a change of 0.42 eV, against a bar of 0.40 and 1.50 for predicting no change, once two partly finished cases are counted", "least_change_taken_as_resolved": "0.45 eV"}}, "failed": {"a barrier's change between two contacts on one III–V crystal": "an error in a change of 0.22 eV, against a bar of 0.40 and 0.17 for predicting no change", "a barrier's change between two nitrides or other such compounds on Si or Ge": "an error in a change of 0.36 eV, against a bar of 0.40 and 0.26 for predicting no change"}}, "notes": ["every interface is clean and at 0 K; the search lets the outer 3 to 4 Å of each crystal mix, which for a reactive metal can take up most or all of the contact, as that may be only 11 Å thick", "the search is short and can miss the lowest arrangement, and the barriers have no image lowering or band bending", "the k-mesh is shifted to leave out the zone's centre, so states at a band's very edge aren't sampled; a negative barrier means that the Fermi level lies in the band, and its size is rough", "VASP supplied the band edges' small steps from the k-mesh to the true extrema, and the spin–orbit shift", "the two mixed elements' chemical potentials differ as the energies of formation of AlSb and GaSb do, or as nearly as the contact allows", "AlGaSb₂ is an ordered crystal, which stands for the alloy with equal parts", "a parent compound's calculated gap is 0.2 to 0.4 eV too narrow, so this crystal's is probably narrower than the real alloy's"], "caution": "Some of these results are doubtful; see the notes after them.", "electron_barrier_eV": 0.55, "hole_barrier_eV": 0.29, "hse06_band_gap_eV": 0.85, "interface_energy_J_per_m2": 2.2, "interface_energy_with_no_reservoir_J_per_m2": 2.35, "values_are": "means over the cells", "cells_without_a_result": 0, "barrier_standard_error_eV": 0.08, "barrier_standard_error_is": "from the 0.14 eV by which such a contact's cells usually scatter", "chemical_potentials_against_the_elements_eV": {"Al": -0.3, "Ga": -0.23, "Sb": -0.23, "W": -0.47, "Si": -0.23}, "cells": [{"contact_face": "(001)", "contact_strains_percent": [1.2, 1.1], "area_angstrom2": 95.0, "formula": "Al25Ga20Sb40Si69W36", "electron_barrier_eV": 0.55, "hole_barrier_eV": 0.3, "interface_energy_J_per_m2": 2.08, "k_mesh": [4, 4, 1], "largest_force_eV_per_angstrom": 0.103, "relaxation_settled": true, "thickest_mixed_layer_angstrom": 0.0, "contact_atoms": 105, "contact_atoms_over_3.6_angstrom_from_the_semiconductors": 72, "structure_from_the_learned_potential": {"lattice_angstrom": [[4.358, 8.716, 0.0], [-8.716, 4.358, 0.0], [3.207, -0.919, 41.395]], "species": ["Si", "Si", "Si", "Si", "Si", "Si", "Si", "Si", "Si", "W", "W", "W", "W", "W", "W", "W", "W", "W", "Si", "Si", "Si", "Si", "Si", "Si", "Si", "Si", "Al", "Al", "Al", "Al", "Al", "Sb", "Sb", "Sb", "Sb", "Sb", "Ga", "Ga", "Ga", "Ga", "Ga", "Sb", "Sb", "Sb", "Sb", "Sb", "Al", "Al", "Al", "Al", "Al", "Sb", "Sb", "Sb", "Sb", "Sb", "Ga", "Ga", "Ga", "Ga", "Ga", "Sb", "Sb", "Sb", "Sb", "Sb", "Al", "Al", "Al", "Al", "Al", "Sb", "Sb", "Sb", "Sb", "Sb", "Ga", "Ga", "Ga", "Ga", "Ga", "Sb", "Sb", "Sb", "Sb", "Sb", "Al", "Al", "Al", "Al", "Al", "Sb", "Sb", "Sb", "Sb", "Sb", "Ga", "Ga", "Ga", "Ga", "Ga", "Sb", "Sb", "Sb", "Sb", "Sb", "Al", "Al", "Al", "Al", "Al", "Si", "Si", "Si", "Si", "Si", "Si", "Si", "W", "W", "W", "W", "W", "W", "W", "W", "W", "Si", "Si", "Si", "Si", "Si", "Si", "Si", "Si", "Si", "Si", "Si", "Si", "Si", "Si", "Si", "Si", "Si", "Si", "W", "W", "W", "W", "W", "W", "W", "W", "W", "Si", "Si", "Si", "Si", "Si", "Si", "Si", "Si", "Si", "Si", "Si", "Si", "Si", "Si", "Si", "Si", "Si", "Si", "W", "W", "W", "W", "W", "W", "W", "W", "W", "Si", "Si", "Si", "Si", "Si", "Si", "Si", "Si", "Si"], "cartesian_positions_angstrom": [[-0.175, 6.243, -14.744], [-1.627, 10.641, -14.713], [-4.534, 12.087, -14.716], [-3.101, 7.705, -14.716], [-1.638, 3.35, -14.713], [1.288, 9.169, -14.706], [-5.987, 9.158, -14.703], [-4.541, 4.798, -14.696], [-7.447, 6.244, -14.614], [0.521, 4.118, -13.472], [-3.827, 9.89, -13.474], [-0.877, 8.418, -13.479], [-5.241, 6.98, -13.463], [-3.804, 2.642, -13.463], [-0.948, 1.164, -13.452], [2.013, 6.978, -13.435], [-2.37, 5.556, -13.415], [-6.711, 4.049, -13.358], [-1.593, 10.445, -12.225], [-0.161, 6.266, -12.233], [-4.557, 12.092, -12.22], [-1.567, 3.486, -12.187], [-3.085, 7.827, -12.176], [-4.552, 4.839, -12.157], [1.24, 9.036, -12.151], [-6.022, 9.014, -12.138], [-7.456, 6.321, -11.893], [2.202, 6.567, -10.696], [-2.448, 5.984, -10.666], [-6.49, 3.47, -10.595], [-2.228, 1.882, -10.476], [-4.255, 11.041, -9.269], [-0.113, 6.48, -9.291], [-4.7, 6.412, -9.336], [0.156, 2.086, -9.296], [-4.461, 2.327, -9.143], [-4.345, 4.465, -7.607], [-4.336, 8.654, -7.794], [0.008, 0.025, -7.646], [0.02, 4.281, -7.731], [-0.058, 8.754, -7.732], [-6.537, 4.358, -6.152], [2.179, 4.358, -6.152], [2.179, 8.716, -6.152], [-2.179, 4.358, -6.152], [-2.179, 8.716, -6.152], [-2.179, 10.896, -4.608], [-6.537, 6.537, -4.608], [2.179, 6.537, -4.608], [-2.179, 2.179, -4.608], [-2.179, 6.537, -4.608], [-4.358, 2.179, -3.064], [-4.358, 6.537, -3.064], [-4.358, 10.896, -3.064], [0.0, 2.179, -3.064], [0.0, 6.537, -3.064], [-4.358, 4.358, -1.532], [-4.358, 8.716, -1.532], [0.0, 0.0, -1.532], [0.0, 4.358, -1.532], [0.0, 8.716, -1.532], [-6.537, 4.358, 0.0], [2.179, 4.358, 0.0], [2.179, 8.716, 0.0], [-2.179, 4.358, 0.0], [-2.179, 8.716, 0.0], [-2.179, 10.896, 1.544], [-6.537, 6.537, 1.544], [2.179, 6.537, 1.544], [-2.179, 2.179, 1.544], [-2.179, 6.537, 1.544], [-4.358, 2.179, 3.088], [-4.358, 6.537, 3.088], [-4.358, 10.896, 3.088], [0.0, 2.179, 3.088], [0.0, 6.537, 3.088], [-4.358, 4.358, 4.62], [-4.358, 8.716, 4.62], [0.0, 0.0, 4.62], [0.0, 4.358, 4.62], [0.0, 8.716, 4.62], [-6.537, 4.358, 6.152], [2.179, 4.358, 6.152], [2.179, 8.716, 6.152], [-2.179, 4.358, 6.152], [-2.179, 8.716, 6.152], [-2.125, 10.893, 7.711], [-6.573, 6.538, 7.708], [2.231, 6.534, 7.677], [-2.199, 2.172, 7.697], [-2.253, 6.55, 7.663], [-0.02, 6.537, 9.07], [-4.306, 10.856, 9.252], [-0.042, 2.131, 9.262], [-4.399, 6.629, 9.269], [0.032, 10.867, 9.315], [-0.069, 4.411, 10.625], [-4.256, 4.436, 10.737], [-0.015, 8.568, 10.761], [4.303, 8.638, 10.815], [-4.316, 8.77, 10.955], [-6.481, 4.424, 12.242], [1.972, 4.688, 12.237], [-2.118, 4.559, 12.307], [2.154, 8.382, 12.374], [-2.05, 8.449, 12.462], [-2.177, 2.111, 13.374], [-6.692, 6.772, 13.57], [-1.701, 10.853, 13.594], [-2.023, 6.048, 14.757], [0.893, 4.72, 14.839], [2.3, 7.516, 15.032], [-0.451, 1.707, 15.054], [-3.615, 10.459, 15.058], [-4.854, 7.505, 15.054], [-3.632, 3.194, 15.09], [-0.619, 8.917, 15.106], [-6.444, 4.558, 15.129], [-7.111, 6.78, 16.323], [1.562, 9.715, 16.332], [-1.349, 11.123, 16.343], [0.139, 6.836, 16.335], [-4.248, 12.624, 16.352], [-4.266, 5.303, 16.352], [-5.648, 9.708, 16.352], [-1.341, 3.831, 16.358], [-2.793, 8.262, 16.37], [-2.046, 6.052, 17.505], [0.84, 4.615, 17.521], [2.285, 7.522, 17.591], [-0.61, 1.719, 17.595], [-4.96, 7.524, 17.596], [-3.516, 10.406, 17.606], [-3.496, 3.156, 17.611], [-0.592, 8.96, 17.615], [-6.41, 4.618, 17.628], [-1.332, 11.146, 18.916], [1.575, 9.696, 18.892], [-4.24, 12.607, 18.898], [-2.777, 8.23, 18.895], [0.117, 6.778, 18.887], [-5.7, 9.698, 18.892], [-4.222, 5.338, 18.895], [-1.32, 3.899, 18.882], [-7.143, 6.806, 18.904], [-3.513, 10.425, 20.206], [-0.604, 8.97, 20.206], [2.297, 7.521, 20.199], [-4.964, 7.517, 20.205], [-2.058, 6.063, 20.192], [0.848, 4.615, 20.191], [-6.416, 4.614, 20.207], [-3.512, 3.159, 20.211], [-0.606, 1.71, 20.206], [-1.33, 11.15, 21.482], [1.576, 9.698, 21.476], [-4.237, 12.605, 21.476], [-2.784, 8.242, 21.473], [0.121, 6.791, 21.47], [-5.689, 9.697, 21.47], [-4.234, 5.34, 21.481], [-1.33, 3.888, 21.47], [-7.142, 6.793, 21.476], [-3.509, 10.424, 22.803], [-0.604, 8.97, 22.809], [2.301, 7.521, 22.803], [-4.962, 7.517, 22.808], [-2.057, 6.066, 22.803], [0.847, 4.614, 22.797], [-6.414, 4.615, 22.812], [-3.508, 3.162, 22.811], [-0.605, 1.71, 22.809], [-5.693, 9.697, 24.083], [-2.785, 8.244, 24.084], [0.119, 6.792, 24.084], [-7.146, 6.795, 24.083], [-4.238, 5.336, 24.103], [-1.336, 3.887, 24.091], [-4.237, 12.605, 24.084], [-1.328, 11.153, 24.093], [1.571, 9.704, 24.092], [-3.507, 10.425, 25.369], [-0.605, 8.972, 25.384], [2.306, 7.521, 25.372], [-4.96, 7.504, 25.381], [-2.07, 6.057, 25.389], [0.842, 4.614, 25.371], [-6.406, 4.617, 25.395], [-3.512, 3.176, 25.397], [-0.605, 1.711, 25.394]]}, "structure_relaxed_in_r2scan": {"lattice_angstrom": [[4.358, 8.716, 0.0], [-8.716, 4.358, 0.0], [3.213, -0.913, 41.309]], "species": ["Si", "Si", "Si", "Si", "Si", "Si", "Si", "Si", "Si", "W", "W", "W", "W", "W", "W", "W", "W", "W", "Si", "Si", "Si", "Si", "Si", "Si", "Si", "Si", "Al", "Al", "Al", "Al", "Al", "Sb", "Sb", "Sb", "Sb", "Sb", "Ga", "Ga", "Ga", "Ga", "Ga", "Sb", "Sb", "Sb", "Sb", "Sb", "Al", "Al", "Al", "Al", "Al", "Sb", "Sb", "Sb", "Sb", "Sb", "Ga", "Ga", "Ga", "Ga", "Ga", "Sb", "Sb", "Sb", "Sb", "Sb", "Al", "Al", "Al", "Al", "Al", "Sb", "Sb", "Sb", "Sb", "Sb", "Ga", "Ga", "Ga", "Ga", "Ga", "Sb", "Sb", "Sb", "Sb", "Sb", "Al", "Al", "Al", "Al", "Al", "Sb", "Sb", "Sb", "Sb", "Sb", "Ga", "Ga", "Ga", "Ga", "Ga", "Sb", "Sb", "Sb", "Sb", "Sb", "Al", "Al", "Al", "Al", "Al", "Si", "Si", "Si", "Si", "Si", "Si", "Si", "W", "W", "W", "W", "W", "W", "W", "W", "W", "Si", "Si", "Si", "Si", "Si", "Si", "Si", "Si", "Si", "Si", "Si", "Si", "Si", "Si", "Si", "Si", "Si", "Si", "W", "W", "W", "W", "W", "W", "W", "W", "W", "Si", "Si", "Si", "Si", "Si", "Si", "Si", "Si", "Si", "Si", "Si", "Si", "Si", "Si", "Si", "Si", "Si", "Si", "W", "W", "W", "W", "W", "W", "W", "W", "W", "Si", "Si", "Si", "Si", "Si", "Si", "Si", "Si", "Si"], "cartesian_positions_angstrom": [[-0.16, 6.226, -14.694], [-1.607, 10.644, -14.633], [-4.53, 12.094, -14.661], [-3.099, 7.708, -14.648], [-1.628, 3.358, -14.644], [1.291, 9.168, -14.644], [-5.987, 9.146, -14.649], [-4.524, 4.792, -14.635], [-7.453, 6.234, -14.575], [0.532, 4.102, -13.414], [-3.833, 9.875, -13.412], [-0.839, 8.403, -13.418], [-5.258, 6.992, -13.397], [-3.758, 2.644, -13.416], [-0.975, 1.166, -13.41], [2.036, 6.95, -13.377], [-2.361, 5.576, -13.36], [-6.711, 4.06, -13.276], [-1.576, 10.398, -12.172], [-0.155, 6.237, -12.173], [-4.564, 12.152, -12.174], [-1.524, 3.545, -12.08], [-3.018, 7.789, -12.112], [-4.54, 4.831, -12.11], [1.275, 8.932, -12.028], [-6.062, 9.088, -12.074], [-7.551, 6.314, -11.848], [2.197, 6.713, -10.66], [-2.48, 5.832, -10.651], [-6.486, 3.376, -10.572], [-2.192, 1.883, -10.463], [-4.248, 10.981, -9.246], [-0.147, 6.464, -9.31], [-4.743, 6.455, -9.351], [0.171, 2.069, -9.266], [-4.425, 2.338, -9.121], [-4.352, 4.49, -7.607], [-4.335, 8.623, -7.775], [0.016, -0.003, -7.639], [0.02, 4.275, -7.731], [-0.062, 8.751, -7.738], [-6.537, 4.358, -6.152], [2.179, 4.358, -6.152], [2.179, 8.716, -6.152], [-2.179, 4.358, -6.152], [-2.179, 8.716, -6.152], [-2.179, 10.896, -4.608], [-6.537, 6.537, -4.608], [2.179, 6.537, -4.608], [-2.179, 2.179, -4.608], [-2.179, 6.537, -4.608], [-4.358, 2.179, -3.064], [-4.358, 6.537, -3.064], [-4.358, 10.896, -3.064], [0.0, 2.179, -3.064], [0.0, 6.537, -3.064], [-4.358, 4.358, -1.532], [-4.358, 8.716, -1.532], [0.0, 0.0, -1.532], [0.0, 4.358, -1.532], [0.0, 8.716, -1.532], [-6.537, 4.358, 0.0], [2.179, 4.358, 0.0], [2.179, 8.716, 0.0], [-2.179, 4.358, 0.0], [-2.179, 8.716, 0.0], [-2.179, 10.896, 1.544], [-6.537, 6.537, 1.544], [2.179, 6.537, 1.544], [-2.179, 2.179, 1.544], [-2.179, 6.537, 1.544], [-4.358, 2.179, 3.088], [-4.358, 6.537, 3.088], [-4.358, 10.896, 3.088], [0.0, 2.179, 3.088], [0.0, 6.537, 3.088], [-4.358, 4.358, 4.62], [-4.358, 8.716, 4.62], [0.0, 0.0, 4.62], [0.0, 4.358, 4.62], [0.0, 8.716, 4.62], [-6.537, 4.358, 6.152], [2.179, 4.358, 6.152], [2.179, 8.716, 6.152], [-2.179, 4.358, 6.152], [-2.179, 8.716, 6.152], [-2.132, 10.894, 7.726], [-6.577, 6.532, 7.725], [2.215, 6.542, 7.685], [-2.21, 2.167, 7.734], [-2.257, 6.547, 7.662], [-0.042, 6.546, 9.089], [-4.323, 10.866, 9.251], [-0.042, 2.142, 9.302], [-4.393, 6.604, 9.273], [0.005, 10.85, 9.373], [-0.037, 4.437, 10.649], [-4.269, 4.434, 10.786], [-0.14, 8.534, 10.833], [4.276, 8.633, 10.837], [-4.356, 8.761, 10.921], [-6.512, 4.438, 12.286], [2.02, 4.774, 12.251], [-2.092, 4.565, 12.325], [2.086, 8.336, 12.363], [-2.216, 8.439, 12.569], [-2.203, 2.08, 13.398], [-6.772, 6.818, 13.559], [-1.462, 10.866, 13.612], [-1.997, 5.981, 14.748], [0.895, 4.704, 14.856], [2.266, 7.62, 14.984], [-0.386, 1.667, 14.958], [-3.49, 10.433, 15.052], [-4.916, 7.546, 15.018], [-3.702, 3.187, 15.006], [-0.515, 8.965, 15.087], [-6.47, 4.566, 15.086], [-7.115, 6.802, 16.282], [1.593, 9.76, 16.31], [-1.348, 11.118, 16.32], [0.168, 6.846, 16.302], [-4.262, 12.603, 16.277], [-4.258, 5.317, 16.287], [-5.634, 9.739, 16.316], [-1.324, 3.824, 16.346], [-2.752, 8.229, 16.307], [-2.028, 6.032, 17.49], [0.846, 4.62, 17.513], [2.294, 7.543, 17.566], [-0.582, 1.718, 17.548], [-4.95, 7.546, 17.547], [-3.505, 10.394, 17.569], [-3.492, 3.185, 17.565], [-0.559, 8.968, 17.585], [-6.404, 4.634, 17.584], [-1.322, 11.155, 18.896], [1.594, 9.712, 18.878], [-4.229, 12.607, 18.874], [-2.763, 8.231, 18.859], [0.134, 6.785, 18.87], [-5.682, 9.701, 18.863], [-4.213, 5.343, 18.865], [-1.311, 3.892, 18.859], [-7.129, 6.805, 18.877], [-3.502, 10.428, 20.164], [-0.59, 8.977, 20.17], [2.316, 7.524, 20.171], [-4.945, 7.518, 20.165], [-2.043, 6.066, 20.156], [0.866, 4.62, 20.162], [-6.405, 4.616, 20.166], [-3.495, 3.164, 20.174], [-0.592, 1.709, 20.169], [-1.314, 11.153, 21.447], [1.59, 9.703, 21.449], [-4.225, 12.607, 21.444], [-2.768, 8.244, 21.438], [0.135, 6.796, 21.442], [-5.677, 9.7, 21.437], [-4.221, 5.344, 21.445], [-1.319, 3.89, 21.444], [-7.132, 6.798, 21.44], [-3.494, 10.424, 22.776], [-0.591, 8.973, 22.781], [2.313, 7.525, 22.778], [-4.949, 7.516, 22.773], [-2.045, 6.067, 22.775], [0.858, 4.617, 22.774], [-6.401, 4.618, 22.78], [-3.496, 3.166, 22.786], [-0.593, 1.714, 22.781], [-5.675, 9.701, 24.046], [-2.77, 8.24, 24.051], [0.132, 6.798, 24.054], [-7.13, 6.796, 24.05], [-4.224, 5.34, 24.064], [-1.321, 3.892, 24.065], [-4.219, 12.611, 24.05], [-1.317, 11.153, 24.06], [1.585, 9.703, 24.067], [-3.496, 10.426, 25.328], [-0.587, 8.969, 25.356], [2.318, 7.528, 25.337], [-4.952, 7.5, 25.339], [-2.056, 6.066, 25.364], [0.856, 4.625, 25.337], [-6.403, 4.626, 25.353], [-3.498, 3.173, 25.365], [-0.586, 1.708, 25.36]]}}, {"contact_face": "(103)", "contact_strains_percent": [-0.6, -4.0], "area_angstrom2": 76.0, "formula": "Al20Ga16Sb32Si56W28", "electron_barrier_eV": 0.46, "hole_barrier_eV": 0.39, "interface_energy_J_per_m2": 2.3, "k_mesh": [4, 2, 1], "largest_force_eV_per_angstrom": 0.095, "relaxation_settled": true, "thickest_mixed_layer_angstrom": 0.0, "contact_atoms": 84, "contact_atoms_over_3.6_angstrom_from_the_semiconductors": 64, "structure_from_the_learned_potential": {"lattice_angstrom": [[4.358, 4.358, 0.0], [-8.716, 8.716, 0.0], [-0.726, 2.933, 40.765]], "species": ["Si", "Si", "Si", "W", "Si", "W", "Si", "Si", "Si", "Si", "W", "W", "Si", "W", "W", "W", "W", "Si", "Si", "Si", "Si", "Si", "Si", "Si", "Al", "Al", "Al", "Al", "Sb", "Sb", "Sb", "Sb", "Ga", "Ga", "Ga", "Ga", "Sb", "Sb", "Sb", "Sb", "Al", "Al", "Al", "Al", "Sb", "Sb", "Sb", "Sb", "Ga", "Ga", "Ga", "Ga", "Sb", "Sb", "Sb", "Sb", "Al", "Al", "Al", "Al", "Sb", "Sb", "Sb", "Sb", "Ga", "Ga", "Ga", "Ga", "Sb", "Sb", "Sb", "Sb", "Al", "Al", "Al", "Al", "Sb", "Sb", "Sb", "Sb", "Ga", "Ga", "Ga", "Ga", "Sb", "Sb", "Sb", "Sb", "Al", "Al", "Al", "Al", "Si", "Si", "Si", "Si", "Si", "Si", "Si", "W", "W", "W", "W", "Si", "W", "W", "Si", "Si", "Si", "Si", "W", "W", "Si", "Si", "Si", "Si", "Si", "Si", "Si", "Si", "W", "W", "W", "W", "Si", "Si", "Si", "Si", "Si", "Si", "Si", "Si", "W", "W", "W", "W", "Si", "Si", "Si", "Si", "Si", "Si", "Si", "Si", "W", "W", "W", "W", "Si", "Si", "Si", "Si"], "cartesian_positions_angstrom": [[0.519, 4.989, -14.763], [-4.921, 8.252, -14.752], [-1.634, 2.821, -14.759], [0.148, 7.532, -14.795], [-2.76, 10.424, -14.737], [-2.032, 5.342, -14.795], [0.887, 2.451, -14.749], [-2.41, 7.871, -14.753], [-4.572, 5.705, -14.751], [3.084, 4.647, -14.737], [-7.469, 8.62, -14.764], [-5.289, 10.803, -14.768], [1.354, 6.433, -12.794], [1.707, 3.871, -12.801], [-1.625, 9.226, -12.798], [-3.798, 7.063, -12.796], [-0.476, 1.676, -12.777], [-1.213, 6.635, -12.76], [-6.3, 7.453, -12.713], [-4.15, 9.601, -12.698], [-0.84, 4.189, -12.69], [-6.65, 10.019, -12.706], [-4.481, 12.196, -12.65], [-3.434, 4.545, -12.646], [-2.046, 7.672, -10.639], [2.026, 5.428, -10.63], [-2.176, 10.517, -10.572], [2.087, 2.614, -10.53], [-4.238, 6.687, -9.328], [-0.158, 2.026, -9.297], [-0.007, 6.557, -9.259], [-4.394, 10.866, -9.163], [0.078, 8.756, -7.747], [-4.373, 8.72, -7.645], [0.015, -0.04, -7.653], [-0.076, 4.343, -7.746], [-2.179, 8.716, -6.152], [-6.537, 8.716, -6.152], [2.179, 4.358, -6.152], [-2.179, 4.358, -6.152], [-2.179, 6.537, -4.608], [-2.179, 10.896, -4.608], [2.179, 2.179, -4.608], [2.179, 6.537, -4.608], [0.0, 6.537, -3.064], [-4.358, 6.537, -3.064], [-4.358, 10.896, -3.064], [0.0, 2.179, -3.064], [0.0, 8.716, -1.532], [-4.358, 8.716, -1.532], [0.0, 0.0, -1.532], [0.0, 4.358, -1.532], [-2.179, 8.716, 0.0], [-6.537, 8.716, 0.0], [2.179, 4.358, 0.0], [-2.179, 4.358, 0.0], [-2.179, 6.537, 1.544], [-2.179, 10.896, 1.544], [2.179, 2.179, 1.544], [2.179, 6.537, 1.544], [0.0, 6.537, 3.088], [-4.358, 6.537, 3.088], [-4.358, 10.896, 3.088], [0.0, 2.179, 3.088], [0.0, 8.716, 4.62], [-4.358, 8.716, 4.62], [0.0, 0.0, 4.62], [0.0, 4.358, 4.62], [-2.179, 8.716, 6.152], [-6.537, 8.716, 6.152], [2.179, 4.358, 6.152], [-2.179, 4.358, 6.152], [-2.23, 6.525, 7.698], [-2.152, 10.892, 7.681], [2.13, 2.183, 7.678], [2.237, 6.551, 7.698], [-4.373, 10.906, 9.149], [0.007, 6.529, 9.163], [-4.388, 6.466, 9.297], [0.024, 2.266, 9.314], [-4.4, 8.75, 10.679], [4.343, 4.344, 10.691], [-0.023, 8.566, 10.832], [0.067, 4.521, 10.872], [-6.568, 8.66, 12.188], [-2.166, 4.366, 12.328], [-2.344, 8.557, 12.351], [2.351, 4.459, 12.449], [-6.112, 6.447, 13.585], [1.815, 2.118, 13.659], [-3.31, 6.403, 13.686], [-1.038, 2.347, 13.702], [-5.258, 8.64, 15.7], [0.17, 5.335, 15.705], [-3.076, 10.831, 15.756], [-0.186, 7.93, 15.75], [-7.856, 8.976, 15.761], [-2.095, 3.199, 15.81], [-5.62, 11.202, 15.775], [-2.698, 8.286, 15.832], [2.689, 4.974, 15.856], [0.502, 2.788, 15.86], [-4.863, 6.114, 15.862], [-2.302, 5.758, 15.852], [-6.648, 7.836, 17.824], [-4.472, 10.014, 17.819], [-4.087, 7.492, 17.792], [-0.858, 2.003, 17.807], [-1.926, 9.652, 17.803], [1.691, 1.647, 17.794], [0.967, 6.736, 17.852], [-1.201, 4.558, 17.854], [1.33, 4.195, 17.809], [-1.556, 7.13, 17.817], [-3.747, 4.925, 17.821], [3.875, 3.847, 17.817], [-5.864, 9.226, 19.849], [-0.419, 5.952, 19.87], [-3.685, 11.401, 19.852], [-2.596, 3.773, 19.868], [-2.951, 6.315, 19.882], [2.492, 3.039, 19.878], [-0.774, 8.494, 19.884], [0.313, 0.859, 19.885], [-0.045, 3.395, 19.876], [-3.315, 8.853, 19.866], [2.131, 5.578, 19.875], [-5.49, 6.675, 19.861], [1.109, 2.248, 21.906], [-2.161, 7.699, 21.899], [3.286, 4.426, 21.904], [-4.34, 5.52, 21.9], [-4.704, 8.058, 21.906], [0.747, 4.788, 21.918], [-2.524, 10.238, 21.905], [-1.432, 2.609, 21.918], [-1.794, 5.149, 21.921], [-5.066, 10.595, 21.916], [0.388, 7.329, 21.922], [-7.243, 8.418, 21.917], [-0.636, 3.997, 23.954], [-3.913, 9.441, 23.946], [1.544, 6.18, 23.96], [-6.096, 7.265, 23.947], [-6.454, 9.801, 23.946], [-0.999, 6.537, 23.939], [-4.276, 11.981, 23.939], [-3.178, 4.36, 23.943], [-3.541, 6.889, 23.951], [1.909, 3.623, 23.969], [-1.362, 9.071, 23.953], [-0.266, 1.444, 23.97]]}, "structure_relaxed_in_r2scan": {"lattice_angstrom": [[4.358, 4.358, 0.0], [-8.716, 8.716, 0.0], [-0.755, 2.969, 40.792]], "species": ["Si", "Si", "Si", "W", "Si", "W", "Si", "Si", "Si", "Si", "W", "W", "Si", "W", "W", "W", "W", "Si", "Si", "Si", "Si", "Si", "Si", "Si", "Al", "Al", "Al", "Al", "Sb", "Sb", "Sb", "Sb", "Ga", "Ga", "Ga", "Ga", "Sb", "Sb", "Sb", "Sb", "Al", "Al", "Al", "Al", "Sb", "Sb", "Sb", "Sb", "Ga", "Ga", "Ga", "Ga", "Sb", "Sb", "Sb", "Sb", "Al", "Al", "Al", "Al", "Sb", "Sb", "Sb", "Sb", "Ga", "Ga", "Ga", "Ga", "Sb", "Sb", "Sb", "Sb", "Al", "Al", "Al", "Al", "Sb", "Sb", "Sb", "Sb", "Ga", "Ga", "Ga", "Ga", "Sb", "Sb", "Sb", "Sb", "Al", "Al", "Al", "Al", "Si", "Si", "Si", "Si", "Si", "Si", "Si", "W", "W", "W", "W", "Si", "W", "W", "Si", "Si", "Si", "Si", "W", "W", "Si", "Si", "Si", "Si", "Si", "Si", "Si", "Si", "W", "W", "W", "W", "Si", "Si", "Si", "Si", "Si", "Si", "Si", "Si", "W", "W", "W", "W", "Si", "Si", "Si", "Si", "Si", "Si", "Si", "Si", "W", "W", "W", "W", "Si", "Si", "Si", "Si"], "cartesian_positions_angstrom": [[0.528, 4.96, -14.807], [-4.928, 8.233, -14.789], [-1.627, 2.816, -14.778], [0.156, 7.521, -14.765], [-2.751, 10.414, -14.764], [-2.038, 5.337, -14.797], [0.882, 2.438, -14.754], [-2.416, 7.876, -14.757], [-4.587, 5.7, -14.767], [3.081, 4.648, -14.729], [-7.468, 8.622, -14.773], [-5.278, 10.797, -14.737], [1.352, 6.366, -12.856], [1.698, 3.857, -12.814], [-1.645, 9.235, -12.783], [-3.841, 7.053, -12.777], [-0.514, 1.744, -12.714], [-1.27, 6.667, -12.785], [-6.341, 7.433, -12.75], [-4.141, 9.541, -12.794], [-0.797, 4.255, -12.753], [-6.689, 10.0, -12.73], [-4.471, 12.264, -12.64], [-3.445, 4.568, -12.704], [-2.047, 7.617, -10.651], [2.016, 5.392, -10.617], [-2.22, 10.528, -10.577], [2.105, 2.556, -10.576], [-4.287, 6.701, -9.317], [-0.165, 2.053, -9.32], [-0.006, 6.562, -9.248], [-4.4, 10.875, -9.122], [0.077, 8.774, -7.745], [-4.372, 8.722, -7.63], [0.008, -0.011, -7.656], [-0.07, 4.344, -7.74], [-2.179, 8.716, -6.152], [-6.537, 8.716, -6.152], [2.179, 4.358, -6.152], [-2.179, 4.358, -6.152], [-2.179, 6.537, -4.608], [-2.179, 10.896, -4.608], [2.179, 2.179, -4.608], [2.179, 6.537, -4.608], [0.0, 6.537, -3.064], [-4.358, 6.537, -3.064], [-4.358, 10.896, -3.064], [0.0, 2.179, -3.064], [0.0, 8.716, -1.532], [-4.358, 8.716, -1.532], [0.0, 0.0, -1.532], [0.0, 4.358, -1.532], [-2.179, 8.716, 0.0], [-6.537, 8.716, 0.0], [2.179, 4.358, 0.0], [-2.179, 4.358, 0.0], [-2.179, 6.537, 1.544], [-2.179, 10.896, 1.544], [2.179, 2.179, 1.544], [2.179, 6.537, 1.544], [0.0, 6.537, 3.088], [-4.358, 6.537, 3.088], [-4.358, 10.896, 3.088], [0.0, 2.179, 3.088], [0.0, 8.716, 4.62], [-4.358, 8.716, 4.62], [0.0, 0.0, 4.62], [0.0, 4.358, 4.62], [-2.179, 8.716, 6.152], [-6.537, 8.716, 6.152], [2.179, 4.358, 6.152], [-2.179, 4.358, 6.152], [-2.225, 6.523, 7.707], [-2.158, 10.89, 7.686], [2.152, 2.183, 7.683], [2.235, 6.556, 7.702], [-4.364, 10.888, 9.165], [0.01, 6.546, 9.164], [-4.39, 6.464, 9.304], [0.033, 2.277, 9.302], [-4.381, 8.728, 10.708], [4.362, 4.351, 10.66], [-0.026, 8.577, 10.847], [0.075, 4.529, 10.859], [-6.57, 8.682, 12.175], [-2.153, 4.369, 12.324], [-2.322, 8.56, 12.392], [2.365, 4.443, 12.391], [-6.164, 6.479, 13.633], [1.822, 2.141, 13.641], [-3.34, 6.387, 13.677], [-1.079, 2.333, 13.713], [-5.175, 8.635, 15.696], [0.21, 5.308, 15.761], [-3.078, 10.775, 15.786], [-0.106, 7.952, 15.81], [-7.892, 8.968, 15.846], [-2.048, 3.122, 15.839], [-5.635, 11.132, 15.802], [-2.616, 8.231, 15.766], [2.695, 4.913, 15.835], [0.524, 2.75, 15.841], [-4.863, 6.088, 15.873], [-2.352, 5.74, 15.912], [-6.638, 7.829, 17.793], [-4.454, 9.998, 17.827], [-4.07, 7.473, 17.785], [-0.839, 1.978, 17.812], [-1.922, 9.63, 17.81], [1.699, 1.64, 17.817], [0.979, 6.712, 17.852], [-1.195, 4.549, 17.822], [1.343, 4.165, 17.825], [-1.544, 7.122, 17.833], [-3.758, 4.92, 17.863], [3.876, 3.824, 17.845], [-5.864, 9.214, 19.855], [-0.418, 5.941, 19.877], [-3.678, 11.395, 19.857], [-2.594, 3.763, 19.872], [-2.951, 6.309, 19.88], [2.495, 3.029, 19.879], [-0.776, 8.486, 19.887], [0.31, 0.86, 19.89], [-0.046, 3.391, 19.893], [-3.314, 8.848, 19.88], [2.13, 5.574, 19.898], [-5.493, 6.671, 19.873], [1.1, 2.255, 21.918], [-2.17, 7.7, 21.912], [3.279, 4.429, 21.915], [-4.348, 5.522, 21.908], [-4.711, 8.061, 21.92], [0.736, 4.795, 21.927], [-2.533, 10.244, 21.914], [-1.442, 2.615, 21.935], [-1.808, 5.156, 21.935], [-5.074, 10.604, 21.93], [0.376, 7.338, 21.94], [-7.254, 8.428, 21.931], [-0.658, 4.014, 23.968], [-3.933, 9.456, 23.951], [1.524, 6.193, 23.974], [-6.114, 7.28, 23.954], [-6.476, 9.822, 23.97], [-1.019, 6.551, 23.961], [-4.289, 11.994, 23.957], [-3.197, 4.377, 23.967], [-3.566, 6.909, 23.971], [1.89, 3.65, 23.992], [-1.383, 9.092, 23.975], [-0.292, 1.462, 23.991]]}}, {"contact_face": "(001)", "contact_strains_percent": [-4.0, -4.0], "area_angstrom2": 38.0, "formula": "Al10Ga8Sb16Si30W16", "electron_barrier_eV": 0.65, "hole_barrier_eV": 0.19, "interface_energy_J_per_m2": 2.23, "k_mesh": [4, 4, 1], "largest_force_eV_per_angstrom": 0.102, "relaxation_settled": true, "thickest_mixed_layer_angstrom": 0.0, "contact_atoms": 46, "contact_atoms_over_3.6_angstrom_from_the_semiconductors": 30, "structure_from_the_learned_potential": {"lattice_angstrom": [[4.358, 4.358, 0.0], [-4.358, 4.358, 0.0], [0.064, -2.245, 41.572]], "species": ["Si", "Si", "Si", "Si", "W", "W", "W", "W", "Si", "Si", "Si", "Al", "Al", "Sb", "Sb", "Ga", "Ga", "Sb", "Sb", "Al", "Al", "Sb", "Sb", "Ga", "Ga", "Sb", "Sb", "Al", "Al", "Sb", "Sb", "Ga", "Ga", "Sb", "Sb", "Al", "Al", "Sb", "Sb", "Ga", "Ga", "Sb", "Sb", "Al", "Al", "Si", "Si", "Si", "W", "W", "W", "W", "Si", "Si", "Si", "Si", "Si", "Si", "Si", "Si", "W", "W", "W", "W", "Si", "Si", "Si", "Si", "Si", "Si", "Si", "Si", "W", "W", "W", "W", "Si", "Si", "Si", "Si"], "cartesian_positions_angstrom": [[-0.077, 6.53, -14.612], [2.117, 4.342, -14.585], [-2.241, 4.36, -14.585], [-0.053, 2.172, -14.558], [2.092, 6.531, -13.382], [-0.061, 4.377, -13.331], [4.297, 4.328, -13.332], [2.127, 2.174, -13.291], [0.026, 6.532, -11.954], [-2.24, 4.36, -11.87], [2.118, 4.348, -11.87], [-0.224, 2.172, -11.762], [2.155, 2.178, -10.366], [0.192, 6.539, -9.256], [-0.176, 2.181, -9.119], [0.001, -0.023, -7.702], [0.003, 4.385, -7.702], [2.179, 4.358, -6.152], [-2.179, 4.358, -6.152], [2.179, 2.179, -4.608], [2.179, 6.537, -4.608], [0.0, 6.537, -3.064], [0.0, 2.179, -3.064], [0.0, 0.0, -1.532], [0.0, 4.358, -1.532], [2.179, 4.358, 0.0], [-2.179, 4.358, 0.0], [2.179, 2.179, 1.544], [2.179, 6.537, 1.544], [0.0, 6.537, 3.088], [0.0, 2.179, 3.088], [0.0, 0.0, 4.62], [0.0, 4.358, 4.62], [2.179, 4.358, 6.152], [-2.179, 4.358, 6.152], [2.174, 2.184, 7.703], [2.177, 6.532, 7.674], [0.018, 6.536, 9.227], [-0.026, 2.179, 9.232], [-4.338, 4.357, 10.779], [-0.034, 4.362, 10.78], [2.172, 4.178, 12.193], [-2.186, 4.565, 12.336], [-2.14, 2.157, 13.433], [2.182, 4.126, 14.831], [-0.0, 2.109, 14.934], [0.019, 6.467, 14.937], [-2.176, 4.377, 15.024], [2.182, 6.481, 16.365], [0.027, 8.649, 16.404], [-0.023, 4.292, 16.404], [-2.178, 6.444, 16.456], [2.182, 4.296, 17.63], [-0.005, 2.108, 17.656], [0.011, 6.467, 17.657], [-2.177, 4.274, 17.682], [-2.178, 6.47, 19.002], [0.006, 4.287, 18.991], [-0.004, 8.645, 18.991], [2.181, 6.46, 18.998], [-0.002, 2.109, 20.345], [-2.179, 4.287, 20.34], [2.179, 4.289, 20.337], [0.002, 6.468, 20.345], [-2.178, 6.466, 21.648], [0.002, 4.287, 21.646], [0.002, 8.645, 21.647], [2.181, 6.465, 21.648], [0.001, 2.107, 22.996], [-2.178, 4.286, 22.994], [2.18, 4.286, 22.993], [0.001, 6.465, 22.995], [2.179, 6.468, 24.3], [0.0, 8.646, 24.308], [-0.002, 4.288, 24.305], [-2.18, 6.465, 24.301], [0.002, 2.101, 25.65], [-2.184, 4.286, 25.644], [2.185, 4.286, 25.64], [0.001, 6.47, 25.65]]}, "structure_relaxed_in_r2scan": {"lattice_angstrom": [[4.358, 4.358, 0.0], [-4.358, 4.358, 0.0], [0.079, -2.249, 41.505]], "species": ["Si", "Si", "Si", "Si", "W", "W", "W", "W", "Si", "Si", "Si", "Al", "Al", "Sb", "Sb", "Ga", "Ga", "Sb", "Sb", "Al", "Al", "Sb", "Sb", "Ga", "Ga", "Sb", "Sb", "Al", "Al", "Sb", "Sb", "Ga", "Ga", "Sb", "Sb", "Al", "Al", "Sb", "Sb", "Ga", "Ga", "Sb", "Sb", "Al", "Al", "Si", "Si", "Si", "W", "W", "W", "W", "Si", "Si", "Si", "Si", "Si", "Si", "Si", "Si", "W", "W", "W", "W", "Si", "Si", "Si", "Si", "Si", "Si", "Si", "Si", "W", "W", "W", "W", "Si", "Si", "Si", "Si"], "cartesian_positions_angstrom": [[-0.105, 6.533, -14.56], [2.114, 4.327, -14.523], [-2.244, 4.38, -14.525], [-0.05, 2.175, -14.495], [2.083, 6.534, -13.352], [-0.06, 4.37, -13.268], [4.3, 4.338, -13.27], [2.118, 2.173, -13.147], [-0.034, 6.536, -11.933], [-2.226, 4.349, -11.776], [2.134, 4.357, -11.777], [-0.194, 2.175, -11.719], [2.187, 2.175, -10.29], [0.311, 6.536, -9.258], [-0.192, 2.178, -9.087], [-0.002, -0.042, -7.69], [-0.002, 4.398, -7.69], [2.179, 4.358, -6.152], [-2.179, 4.358, -6.152], [2.179, 2.179, -4.608], [2.179, 6.537, -4.608], [0.0, 6.537, -3.064], [0.0, 2.179, -3.064], [0.0, 0.0, -1.532], [0.0, 4.358, -1.532], [2.179, 4.358, 0.0], [-2.179, 4.358, 0.0], [2.179, 2.179, 1.544], [2.179, 6.537, 1.544], [0.0, 6.537, 3.088], [0.0, 2.179, 3.088], [0.0, 0.0, 4.62], [0.0, 4.358, 4.62], [2.179, 4.358, 6.152], [-2.179, 4.358, 6.152], [2.179, 2.187, 7.713], [2.182, 6.528, 7.681], [0.026, 6.52, 9.234], [-0.022, 2.162, 9.24], [-4.312, 4.334, 10.778], [-0.043, 4.341, 10.779], [2.181, 4.168, 12.176], [-2.178, 4.678, 12.351], [-2.141, 2.189, 13.381], [2.184, 4.16, 14.81], [0.018, 2.131, 14.87], [0.01, 6.486, 14.873], [-2.172, 4.321, 15.027], [2.192, 6.473, 16.242], [0.024, 8.652, 16.364], [-0.01, 4.298, 16.364], [-2.173, 6.438, 16.448], [2.186, 4.306, 17.589], [-0.017, 2.111, 17.621], [0.035, 6.468, 17.62], [-2.171, 4.249, 17.657], [-2.17, 6.471, 18.983], [0.016, 4.285, 18.979], [-0.001, 8.643, 18.978], [2.188, 6.452, 18.988], [0.003, 2.105, 20.312], [-2.171, 4.278, 20.304], [2.187, 4.29, 20.304], [0.014, 6.464, 20.312], [-2.171, 6.465, 21.624], [0.01, 4.284, 21.626], [0.006, 8.642, 21.626], [2.188, 6.46, 21.63], [0.01, 2.105, 22.976], [-2.172, 4.286, 22.975], [2.187, 4.281, 22.981], [0.006, 6.462, 22.976], [2.188, 6.469, 24.286], [0.013, 8.642, 24.3], [0.003, 4.284, 24.303], [-2.171, 6.457, 24.289], [0.008, 2.097, 25.624], [-2.182, 4.284, 25.614], [2.196, 4.283, 25.62], [0.01, 6.471, 25.624]]}}], "notes_on_the_results": {"notes": ["the search could add or remove atoms at the chemical potentials given, as if from a reservoir, and the interface energy includes what that gained; had the two crystals been their only source, with pure elements left over or the alloy's proportions shifted, the same cells would give 2.35 J/m², or less if those elements reacted in turn", "along (001) this ordered alloy is a stack of pure planes, and the search tried only three of each face's four endings, so which parent compound's layer meets the contact, and a surplus of up to a plane, may come from that limit or from only a slight preference"]}, "run_times": ["structure search with the learned potential PET-MAD, 4 runs (72 to 190 atoms): 305 to 991 s each on 16 vCPUs (AMD EPYC).", "r²SCAN relaxation in our DFT code, 3 runs (80 to 190 atoms): 65 to 382 s each on 16 vCPUs (AMD EPYC).", "r²SCAN single point in our DFT code (190 atoms): 427 s on 60 vCPUs (AMD EPYC).", "r²SCAN single point in our DFT code, 2 runs (80 to 152 atoms): 49 to 141 s each on 16 vCPUs (AMD EPYC)."]}